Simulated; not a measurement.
{"formula": "Co2Ni9Pd", "space_group": "P4/mmm", "property": "magnetocrystalline anisotropy and orbital moments", "method": {"name": "r²SCAN with spin–orbit coupling, in the projected form, by second variation, summed by tetrahedra, without the spins' canting", "program": "dft", "known_error": "On 20 ferromagnetic metals in our tests, given their measured structures and orders, it had the measured easy direction for 16 and the anisotropy constant within a factor of two for 10, but another order can reverse its sign. r²SCAN has no unique form for spins that can tilt. On 60 random magnets with small cells, in the DFT code but with smearing, older PAW data and coarser k-meshes, the spin–orbit part in its multicollinear form, which we trust less, differed from the projected form's by a median of 21%, and had the other sign for 6."}, "notes": ["The anisotropy is for 0 K, and includes the dipolar energy. We haven't tested the orbital moments against measurements.", "An element's sites are numbered as they come in the structure.", "The remaining notes are on the crystal's structure and ground state.", "r²SCAN puts the magnetic metals Cr, Fe and Co too low in energy beside many of their compounds, so one that has been made can seem unstable, most of all where that element is among its competing phases.", "r²SCAN can give a metal moments that are too large, or that the real one lacks, and can choose the wrong order."], "structure": {"cell": {"a": 3.562, "c": 10.398}, "sites": [["Co", "2g", 0, 0, 0.3362], ["Ni", "1c", 0.5, 0.5, 0], ["Ni", "2e", 0, 0.5, 0.5], ["Ni", "2h", 0.5, 0.5, 0.3377], ["Ni", "4i", 0, 0.5, 0.1777], ["Pd", "1a", 0, 0, 0]], "relaxed_in": "r²SCAN", "starting_structure": "a calculated one from the Alexandria database"}, "values": {"anisotropy_constant_MJ_per_m3": -1.23, "anisotropy_energy_meV_per_magnetic_atom": -0.092, "easy_plane_at_right_angles_to": "c", "direction_is_clear_of_the_k_point_error": true, "field_that_turns_it_out_of_the_plane_T": 3.3, "spin_magnetisation_T": 0.95, "orbital_moments_μB": {"spins along c": {"Co": 0.083, "Ni1": 0.06, "Ni2": 0.051, "Ni3": 0.037, "Ni4": 0.053, "Pd": 0.025}, "spins along a": {"Co": 0.086, "Ni1": 0.058, "Ni2": 0.051, "Ni3": 0.049, "Ni4": 0.058, "Pd": 0.023}}}, "ground_state": {"method": "r²SCAN", "program": "dft", "energy_above_hull_meV_per_atom": 29, "magnetic_order": "ferromagnetic"}, "notes_on_the_results": {"notes": ["Spin–orbit coupling is added to the collinear state by second variation. In r²SCAN the spin moments within atomic spheres are Co 2.07, Ni1 0.80, Ni2 0.83, Ni3 0.75, Ni4 0.83, Pd 0.24 μB. The magnetic atoms are taken to be those of Co, Ni1, Ni2, Ni3 and Ni4.", "The spins lie in the plane at right angles to c. Along c they cost 0.092 meV per magnetic atom more, so K = −1.23 MJ/m³, to within about 0.05 from the k-points and how they are summed.", "In meV per magnetic atom, the energy along a less that along c is made of −0.084 from spin–orbit coupling in second variation with smearing, −0.007 from removing the smearing and −0.002 from the dipolar fields between the atoms (without a sample's shape). Half the change in each element's spin–orbit energy is Co +0.012, Ni −0.110, Pd +0.014. That splits what two elements cause together equally between them, and would add up to the first part if second order were exact.", "Orbital moments are means over a site's atoms, projected on orthogonalised (Löwdin) atomic orbitals, in second variation, and positive where parallel to the atom's spin.", "As a magnet it has no easy axis, and so no magnetic hardness.", "The dipolar part is summed over the spin density of the run without spin–orbit coupling. It leaves out each atom's field on itself, taking an atom to be all the points that lie nearest to it.", "In its projected form, r²SCAN sees the spin density only along the direction that is being tested, so a tilt of the spins away from that direction has no exchange field. Symmetry lets the spins cant when they lie along some of these directions. The projected form leaves out the energy of that canting, which can exceed the whole anisotropy, and reverse its sign.", "The finest k-mesh has 2,304 points. The directions' energies are summed on it by tetrahedra, which have no smearing but converge more slowly with the k-mesh. The density, the spin and orbital moments and the elements' shares have a Gaussian smearing of 0.1 eV. The PAW data and the cutoff, of 561 eV, are the defaults of the DFT code."]}, "run_times": {"this_property": ["r²SCAN single point (12 atoms, 288 k-points, spin-polarised): 65 s on 4 vCPUs (Intel Xeon).", "NumPy and SciPy, dipolar sum over the spin density: 10 s on 4 vCPUs (Intel Xeon).", "r²SCAN single point with force-theorem magnetic anisotropy, continued from the converged state (12 atoms, 288 k-points, 2,304-point k-mesh for the non-self-consistent bands, spin-polarised): 6.4 min on 4 vCPUs (Intel Xeon).", "Together these used 30 vCPU-minutes."]}}